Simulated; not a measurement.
{"material": "amorphous SiO₂/largely crystalline HfO₂ with an oxide layer of 50% Ba and 50% Li", "family": "dipole layers between amorphous silica and largely crystalline hafnia", "design": {"dopant": "Li", "codopant": "Ba", "share": 50}, "added_cations_1e14_per_cm2": {"Ba": 3.63, "Li": 3.63}, "method": "Learned potentials made this structure. NEP89 quenched the two films, and PET-MAD relaxed them, and then, with every mass set to 25 u, melted the middle of the stack at 5000 K, held it at 3200 K for 4.5 ps, cooled it to 1400 K in 9 ps and then to 100 K, and relaxed it. r²SCAN at 500 eV (PAW, Γ point, dipole correction) then relaxed it for up to 12 steps, towards 0.12 eV/Å. Atoms tagged 0 stayed where the potentials put them, and those tagged 2 moved as one body. The undoped stacks' and crystalline oxides' values were calculated beforehand in the DFT code, with the same PAW files. A threshold shift is the vacuum step of a blank, which is the same stack with a layer of HfO₂, less this stack's.", "check_against_measurements": "This method missed its check: for six elements, differences between mean shifts were 0.32 V off, where 0.25 was allowed and predicting no change gives 0.44. That supports a large change's direction, and not its size. The other quantities are unchecked. No measured shift was compared for Ba. No measured shift was compared for Li.", "limits": "There is no silicon channel, gate metal or fixed charge, and the layer was put at the interface by hand. The potentials have no explicit long-range electrostatics. PET-MAD's energies favour large dipoles more than r²SCAN's do, so it probably exaggerates differences between layers. The slab's free faces can set its gap. The melt's height is fixed by an assumed volume for each oxide, which the added thickness mostly repeats.", "note": "This is one small glass. Its step scatters from glass to glass by 0.6 to 1.2 V, depending on the layer, so only the mean of many is a prediction. A state's shares are as the DFT code divides it among the atoms, and another division would give other shares.", "zero_of_the_shifts": "The blank only adds HfO₂ to HfO₂, which should shift nothing, yet its vacuum step lies 0.26 ± 0.05 V from that of the stack with no layer, for an unknown cause. So the zero of these shifts is unsure by about that much, and those from the blank were mostly more negative than the measured ones.", "threshold_shift_of_all_cells_V": {"mean": -1.158, "standard_error": 0.077, "cells": 126, "mean_from_the_stack_with_no_layer": -0.893}, "r2SCAN": {"vacuum_step_hafnia_less_silica_eV": -0.079, "slab_gap_eV": 4.117, "highest_filled_state_shares": {"Si": 0.0, "O": 0.95, "Hf": 0.04, "Li": 0.0, "Ba": 0.0}, "lowest_empty_state_shares": {"Si": 0.1, "O": 0.59, "Hf": 0.06, "Li": 0.01, "Ba": 0.23}, "threshold_shift_V": -1.942, "largest_force_left_eV_per_angstrom": 0.076, "dopants": {"Ba": {"effective_coordination_number": 4.58, "oxygen_bond_angstrom": 2.62, "share_of_its_oxygens_on_Si": 0.4, "share_of_its_oxygens_on_Hf": 0.73}, "Li": {"effective_coordination_number": 3.15, "oxygen_bond_angstrom": 1.929, "share_of_its_oxygens_on_Si": 0.43, "share_of_its_oxygens_on_Hf": 0.71}}, "Si_O_Si_bridges": 44, "oxygens_on_one_Si": 8, "O_O_bonds": 0}, "structure_from_the_learned_potentials": {"cell_angstrom": [10.5, 10.5, 28.0], "elements": "Si O O Si O O Si O O O O O O O O O O O Si Si O Si O O O O Si Si O O Si O O Si Si O Si O Si Si O O O O Si Si O O O O O O O Si Si O O O Si Si Si O O Si O O O Si O O O Si O Hf Hf O Hf O O O Hf O O Hf O O O O O O Hf Hf Hf O O O O Hf O Hf Hf O O Hf Hf O O Hf O Hf Hf O Hf O Hf O Hf O O O O O Hf O O Hf O O O Hf O O O O O O O O O O O Hf O Hf O O Li Li Li O Ba Li Ba O Ba Ba O O", "tags": "11011001011100100110111101100100010001010000011110010010001101101000101011122212211221222112121122221112122112222112111122112212112121122122111211111111111111", "positions_angstrom": [[4.459, 9.582, 12.516], [3.369, 6.718, 9.667], [6.627, 9.704, 5.267], [9.506, 1.626, 12.018], [7.552, 6.347, 12.144], [6.718, 4.893, 7.461], [4.509, 2.993, 8.174], [5.858, 2.969, 9.099], [7.6, 8.615, 7.558], [10.495, 0.451, 12.431], [5.429, 5.755, 10.808], [6.776, 9.914, 9.778], [5.556, 5.339, 5.123], [1.045, 4.351, 5.784], [3.753, 9.981, 9.793], [8.348, 3.036, 8.124], [1.243, 9.675, 5.398], [7.625, 4.71, 10.008], [0.07, 7.317, 14.137], [0.204, 8.68, 6.174], [4.787, 9.36, 14.075], [6.999, 10.378, 11.332], [2.993, 10.322, 12.182], [9.542, 7.359, 15.393], [4.457, 6.346, 7.243], [8.026, 1.099, 11.442], [4.066, 6.632, 11.151], [7.862, 9.688, 6.344], [9.864, 2.401, 6.087], [10.17, 2.545, 10.732], [4.021, 10.445, 8.283], [7.293, 3.114, 5.676], [2.915, 6.08, 5.15], [0.616, 2.1, 9.471], [3.371, 5.82, 8.306], [4.822, 3.277, 6.594], [7.117, 3.914, 8.704], [10.441, 0.769, 8.814], [1.555, 5.878, 6.04], [7.006, 6.05, 10.666], [3.652, 4.265, 8.723], [3.831, 10.454, 5.163], [1.917, 5.953, 7.621], [3.85, 1.557, 8.373], [6.113, 4.17, 6.122], [2.446, 10.497, 10.651], [7.256, 7.288, 9.694], [9.535, 7.76, 12.902], [4.451, 8.126, 11.747], [1.891, 1.73, 6.016], [5.171, 9.845, 7.302], [1.998, 1.521, 10.24], [8.015, 0.734, 6.832], [0.844, 2.901, 6.52], [7.914, 7.728, 12.926], [9.223, 9.119, 5.666], [2.683, 10.059, 7.448], [0.941, 3.118, 8.134], [0.047, 9.69, 9.154], [7.7, 8.726, 9.161], [2.395, 0.167, 5.961], [3.361, 5.763, 12.267], [7.457, 9.06, 12.146], [8.362, 2.306, 6.653], [1.204, 9.48, 10.306], [4.749, 7.971, 5.244], [0.517, 7.113, 5.782], [4.431, 6.442, 5.629], [9.187, 9.062, 9.748], [0.293, 8.938, 7.781], [9.172, 2.481, 13.366], [5.069, 9.499, 5.703], [10.138, 2.366, 17.16], [6.355, 2.204, 18.656], [7.665, 2.518, 14.874], [3.636, 9.212, 21.057], [4.754, 7.463, 21.346], [6.119, 0.46, 22.818], [5.363, 7.487, 19.166], [3.635, 5.717, 21.058], [4.752, 0.462, 21.343], [10.147, 9.293, 17.292], [4.882, 2.14, 17.193], [7.417, 9.206, 22.447], [3.636, 2.214, 21.056], [10.333, 5.634, 17.239], [8.887, 5.709, 21.058], [6.163, 2.206, 20.86], [8.562, 0.456, 22.869], [1.168, 8.496, 14.052], [9.181, 7.487, 17.338], [2.169, 9.21, 22.451], [1.05, 5.739, 18.806], [3.312, 3.964, 22.87], [7.719, 5.965, 17.487], [6.12, 3.158, 14.027], [8.561, 3.955, 22.868], [4.751, 3.965, 21.344], [8.566, 7.458, 22.875], [7.414, 2.206, 22.444], [3.571, 0.512, 17.572], [2.314, 9.583, 16.959], [10.333, 0.52, 19.248], [2.166, 2.212, 22.446], [6.458, 9.364, 15.403], [0.87, 3.963, 22.82], [8.888, 9.206, 21.057], [1.127, 9.282, 18.67], [2.131, 7.395, 18.583], [10.006, 7.458, 21.349], [10.002, 3.958, 21.344], [0.917, 9.201, 20.866], [7.417, 5.707, 22.447], [7.459, 3.927, 19.01], [6.259, 9.393, 18.704], [3.318, 7.465, 22.877], [0.982, 2.191, 18.668], [10.097, 7.449, 19.204], [4.704, 5.64, 17.242], [4.929, 0.422, 19.206], [6.165, 9.204, 20.862], [6.124, 7.458, 22.82], [3.719, 3.813, 17.114], [10.242, 3.934, 19.243], [6.12, 3.961, 22.818], [2.166, 5.713, 22.45], [2.301, 1.999, 16.954], [0.913, 2.206, 20.862], [2.201, 4.135, 18.417], [8.87, 4.006, 17.538], [6.164, 5.708, 20.862], [3.143, 4.286, 15.328], [0.914, 5.706, 20.864], [4.943, 3.891, 19.177], [2.291, 0.506, 19.096], [3.312, 0.464, 22.868], [8.886, 2.205, 21.054], [7.436, 8.628, 17.148], [0.875, 7.457, 22.825], [0.871, 0.462, 22.819], [7.441, 0.472, 18.779], [6.113, 5.561, 18.705], [7.516, 0.403, 14.988], [10.002, 0.457, 21.344], [5.137, 9.665, 16.945], [7.142, 7.698, 14.347], [3.867, 7.257, 18.029], [0.349, 9.173, 12.282], [9.061, 0.489, 17.915], [8.656, 4.213, 15.467], [3.233, 6.778, 14.65], [7.907, 5.938, 15.312], [4.522, 3.386, 12.357], [7.461, 2.524, 16.938], [0.558, 0.074, 15.235], [0.666, 3.714, 14.879], [0.82, 5.934, 14.005], [5.516, 0.215, 11.923]]}, "structure_after_r2SCAN": {"cell_angstrom": [10.5, 10.5, 28.0], "elements": "Si O O Si O O Si O O O O O O O O O O O Si Si O Si O O O O Si Si O O Si O O Si Si O Si O Si Si O O O O Si Si O O O O O O O Si Si O O O Si Si Si O O Si O O O Si O O O Si O Hf Hf O Hf O O O Hf O O Hf O O O O O O Hf Hf Hf O O O O Hf O Hf Hf O O Hf Hf O O Hf O Hf Hf O Hf O Hf O Hf O O O O O Hf O O Hf O O O Hf O O O O O O O O O O O Hf O Hf O O Li Li Li O Ba Li Ba O Ba Ba O O", "tags": "11011001011100100110111101100100010001010000011110010010001101101000101011122212211221222112121122221112122112222112111122112212112121122122111211111111111111", "positions_angstrom": [[4.448, 9.67, 12.409], [3.366, 6.759, 9.629], [6.627, 9.704, 5.267], [9.468, 1.715, 11.903], [7.523, 6.427, 12.095], [6.718, 4.893, 7.461], [4.509, 2.993, 8.174], [5.869, 2.955, 9.066], [7.6, 8.615, 7.558], [10.448, 0.519, 12.258], [5.373, 5.766, 10.822], [6.765, 9.996, 9.686], [5.556, 5.339, 5.123], [1.045, 4.351, 5.784], [3.721, 9.981, 9.777], [8.348, 3.036, 8.124], [1.243, 9.675, 5.398], [7.602, 4.752, 9.988], [0.055, 7.481, 13.956], [0.204, 8.68, 6.174], [4.754, 9.463, 13.966], [6.965, 10.49, 11.236], [2.965, 10.379, 12.135], [9.52, 7.589, 15.194], [4.457, 6.346, 7.243], [7.988, 1.215, 11.325], [4.049, 6.711, 11.118], [7.862, 9.688, 6.344], [9.864, 2.401, 6.087], [10.145, 2.646, 10.651], [4.021, 10.445, 8.283], [7.293, 3.114, 5.676], [2.915, 6.08, 5.15], [0.591, 2.112, 9.442], [3.371, 5.82, 8.306], [4.822, 3.277, 6.594], [7.117, 3.914, 8.704], [10.4, 0.777, 8.802], [1.555, 5.878, 6.04], [6.942, 6.071, 10.65], [3.652, 4.265, 8.723], [3.831, 10.454, 5.163], [1.917, 5.953, 7.621], [3.85, 1.557, 8.373], [6.113, 4.17, 6.122], [2.412, 10.525, 10.615], [7.138, 7.328, 9.675], [9.508, 7.859, 12.712], [4.486, 8.211, 11.653], [1.891, 1.73, 6.016], [5.171, 9.845, 7.302], [1.964, 1.541, 10.2], [8.015, 0.734, 6.832], [0.844, 2.901, 6.52], [7.89, 7.837, 12.815], [9.223, 9.119, 5.666], [2.683, 10.059, 7.448], [0.941, 3.118, 8.134], [0.009, 9.698, 9.144], [7.657, 8.745, 9.159], [2.395, 0.167, 5.961], [3.27, 5.946, 12.251], [7.43, 9.166, 12.033], [8.362, 2.306, 6.653], [1.187, 9.49, 10.266], [4.749, 7.971, 5.244], [0.517, 7.113, 5.782], [4.431, 6.442, 5.629], [9.157, 9.048, 9.728], [0.293, 8.938, 7.781], [9.186, 2.563, 13.255], [5.069, 9.499, 5.703], [10.077, 2.561, 16.907], [6.276, 2.387, 18.433], [7.636, 2.671, 14.706], [3.561, 9.41, 20.808], [4.679, 7.661, 21.097], [6.044, 0.658, 22.57], [5.274, 7.674, 18.921], [3.56, 5.915, 20.809], [4.676, 0.66, 21.095], [10.057, 9.483, 17.082], [4.831, 2.312, 16.931], [7.342, 9.404, 22.198], [3.561, 2.412, 20.807], [10.257, 5.821, 17.004], [8.812, 5.907, 20.809], [6.088, 2.404, 20.611], [8.486, 0.654, 22.62], [1.14, 8.666, 13.832], [9.115, 7.664, 17.122], [2.094, 9.408, 22.202], [0.981, 5.936, 18.568], [3.237, 4.162, 22.621], [7.632, 6.151, 17.245], [6.103, 3.319, 13.872], [8.486, 4.153, 22.619], [4.676, 4.163, 21.095], [8.491, 7.656, 22.626], [7.339, 2.403, 22.196], [3.491, 0.693, 17.32], [2.234, 9.766, 16.709], [10.258, 0.727, 18.991], [2.091, 2.41, 22.197], [6.434, 9.516, 15.246], [0.795, 4.161, 22.571], [8.813, 9.404, 20.808], [1.053, 9.473, 18.428], [2.062, 7.58, 18.312], [9.93, 7.656, 21.1], [9.926, 4.155, 21.096], [0.842, 9.399, 20.618], [7.342, 5.905, 22.198], [7.36, 4.13, 18.786], [6.174, 9.591, 18.49], [3.243, 7.663, 22.628], [0.902, 2.378, 18.421], [10.035, 7.631, 18.964], [4.61, 5.838, 16.968], [4.843, 0.624, 18.959], [6.09, 9.402, 20.614], [6.049, 7.656, 22.571], [3.669, 3.972, 16.857], [10.168, 4.122, 18.994], [6.045, 4.159, 22.569], [2.091, 5.911, 22.201], [2.243, 2.195, 16.7], [0.838, 2.404, 20.613], [2.114, 4.346, 18.1], [8.788, 4.202, 17.335], [6.089, 5.906, 20.613], [3.183, 4.364, 14.997], [0.839, 5.904, 20.615], [4.844, 4.084, 18.898], [2.218, 0.699, 18.843], [3.237, 0.662, 22.62], [8.811, 2.403, 20.805], [7.373, 8.803, 16.974], [0.8, 7.655, 22.576], [0.796, 0.66, 22.57], [7.356, 0.663, 18.559], [6.016, 5.758, 18.455], [7.496, 0.54, 14.808], [9.927, 0.655, 21.096], [5.068, 9.84, 16.725], [7.107, 7.824, 14.23], [3.808, 7.469, 17.784], [0.302, 9.248, 12.126], [8.968, 0.674, 17.687], [8.588, 4.396, 15.257], [3.179, 7.025, 14.596], [7.77, 6.076, 15.143], [4.124, 3.539, 12.666], [7.423, 2.688, 16.747], [0.401, 0.232, 15.025], [0.596, 3.894, 14.731], [0.812, 6.104, 13.887], [5.481, 0.312, 11.814]]}, "run_times": ["melt and quench of 2 cells with the learned potential PET-MAD, 64 runs (158 atoms): 1,966 to 4,964 s each on 4 vCPUs (AMD EPYC, Intel Xeon).", "r²SCAN relaxation, 126 runs (158 atoms): 101 to 1,729 s each on 16 vCPUs (AMD EPYC, Intel Xeon).", "HSE06 single point, 4 runs (158 atoms): 410 to 620 s each on 16 vCPUs (AMD EPYC)."]}